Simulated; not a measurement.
{"title": "SnCl₃* + H* → SnCl₂* + HCl(g), at the two atoms of one dimer (Ge–SnCl₃ and Ge–H) on otherwise H-covered Si(001)-2×1", "sort": "elimination from an adsorbed fragment", "process": "epitaxy on Si from the vapour, or its doping, pretreatment or contamination", "equation": "SnCl₃* + H* → SnCl₂* + HCl(g)", "surface": "H-covered Si(001)-2×1: rows of dimers, eight to a cell. Each dangling bond bears H, except at the reacting site. The site is the two atoms of one dimer (Ge and Ge), of which the first bears SnCl₃ and the second H. In the equation, * marks a group on the surface.", "series": [{"series": "elimination from an adsorbed fragment, as the reaction changes (crystal: Si; face: (001)-2×1; cover of the other sites: H; site: the two atoms of one dimer; site's atoms: Ge and Ge)", "what_changes": "the reaction", "here": "SnCl₃* + H* → SnCl₂* + HCl(g), at the two atoms of one dimer (Ge–SnCl₃ and Ge–H)"}, {"series": "elimination from an adsorbed fragment, as the site's atoms change (reaction: SnCl₃* + H* → SnCl₂* + HCl(g); crystal: Si; face: (001)-2×1; cover of the other sites: H; site: the two atoms of one dimer)", "what_changes": "the site's atoms", "here": "at the two atoms of one dimer (Ge–SnCl₃ and Ge–H)"}, {"series": "elimination from an adsorbed fragment, as the face changes (reaction: SnCl₃* + H* → SnCl₂* + HCl(g); crystal: Si; cover of the other sites: H; site's atoms: Ge and Ge)", "what_changes": "the face", "here": "(001)-2×1, at the two atoms of one dimer (Ge–SnCl₃ and Ge–H)"}, {"series": "elimination from an adsorbed fragment, as the site changes (reaction: SnCl₃* + H* → SnCl₂* + HCl(g); crystal: Si; face: (001)-2×1; cover of the other sites: H; site's atoms: Ge and Ge)", "what_changes": "the site", "here": "at the two atoms of one dimer (Ge–SnCl₃ and Ge–H)"}], "method": {"slab": "The slab has 7 atomic layers, and was built at the bulk's r²SCAN+rVV10 lattice constants. Its lowest two layers are held, as is the underside's ending of H. The top's reconstruction and cover were chosen, and weren't tested against others. For this record DFT relaxed all but the 64 held atoms of the slab's 163 (SnGe₂Si₁₁₀H₄₇Cl₃), in a periodic cell of 15.37 by 15.37 Å at 90° (2.36 nm²) that is 25 Å high. Any DFT that went into making the slab beforehand, as for its lattice constants, was done in our DFT code, another plane-wave PAW code.", "dft": "Plane-wave PAW DFT in VASP 6.6.1, with a cutoff of 500 eV, the single k-point (0.25, 0.25), Gaussian smearing of 0.02 eV and a dipole correction. Each gas is one molecule in a box, at the same cutoff. The PAW datasets are VASP's Cl_h, Ge_d, H_GW, Si and Sn_d, whose projectors are applied in real space on slabs. Structures were converged on r²SCAN+rVV10's own forces, to 0.03 eV/Å unless a doubt says otherwise, by our optimiser, in which a learned potential only chooses the next point, or for some of this step's minima by a preconditioned L-BFGS on DFT's forces alone. Each energy is then a single point from a fresh start, with its total moment held at a whole number. Where a closed shell on a slab had orbitals that polarise easily, or a narrow gap, a start with opposed moments was tried too, and a triplet if that won, if the gap was narrow or, in r²SCAN+rVV10, if one atom had filled and empty levels close together. A molecule with a small gap was tried at other total moments. Other methods began from r²SCAN+rVV10's moments, and on a slab kept an open shell's total. The lowest state is given, and that search can miss a lower one. The values in HSE06-D3(BJ), rev-vdW-DF2 and RPBE are such single points on r²SCAN+rVV10's structures, and not those methods' own minima or saddles. RPBE has no dispersion term, so can put a state that dispersion binds, as it does a large adsorbed molecule, far too high. Short launches in RPBE start each run, seed its spins, and print the charges of r²SCAN+rVV10's orbitals, which they then hold still. Their energies and forces, of which VASP can warn, aren't used.", "search": "Paths were searched with the potential PET-MAD (PET-MAD-S 1.6, learned from r²SCAN without spin), with D3(BJ) added. From 6 choices of reacting atoms it relaxed 109 poses with the bonds half made, tried to climb from 4 of them to saddles, and drove the bonds from 10 other starts, and found 12 paths, repeats included. The choices were of these sorts: the group's Cl leaves with the other site's H; the group's Cl leaves with the other site's H, and its Sn atom bonds to that site. 3 of the lowest paths were then tried in DFT. The record gives one that runs downhill from the gas if there is one, and otherwise the lowest, preferring those without side reactions. Each saddle has a negative curvature in DFT, and was followed down on both sides. A lower path, or another reaction altogether, may exist.", "zero_point_terms": "They are harmonic, from the vibrations of 9 atoms at and around the reacting bonds, with all the others held. Each is for r²SCAN+rVV10's own states, and needn't suit a method whose value is between others. DFT's are from central differences of 0.03 Å, which soften the turning of an X–H, so that a free H₂'s or HF's reads up to about 200i cm⁻¹. "}, "known_errors": ["This sort of step hasn't been checked against measurements. Where 17 of our saddles' energies from the gas were set against experiments, mostly for small molecules on silicon and metals, r²SCAN+rVV10 was off by 0.38 eV on average (70% of their mean size), and too low in 16. On the same structures the error was 0.30 eV (55%) in rev-vdW-DF2, 0.28 eV (51%) in RPBE. These checks, and any counts of repeated searches, are from calculations in our DFT code, another code. On our DFT code's structures for 81 cases, VASP's barriers and energies differed from that code's by a mean 0.016 eV in r²SCAN+rVV10 (1.4% of their mean size), by 0.009 eV or less in HSE06-D3(BJ) and RPBE (under 1%), and by 0.031 eV in rev-vdW-DF2 (3%). In the 38 quickest of 64 cases that were repeated whole, r²SCAN+rVV10's values differed by a median 0.013 eV (1%). But three of those searches ended with another path or site, and had values up to fourfold, or 1.5 eV, apart.", "In 94 random steps of this kind, a second search with two to four times the tries found a path more than 0.1 eV lower, or one with no barrier, in 6, where barriers averaged 1.0 eV. Six slower ones hadn't ended, and neither search can find a mechanism that wasn't among its routes.", "In our DFT code, a finer k-mesh moved barriers and reaction energies by under 0.01 eV on average (under 1%), and by 0.17 eV at most.", "Energies are electronic ones, extrapolated to no smearing, with no zero-point, thermal or entropy terms and no spin–orbit coupling. They hold for this slab and coverage, and the slab's size wasn't varied for this case."], "doubts": ["Some of these results are doubtful; see the notes after them."], "reacting_bonds": {"site_and_mechanism": "the group's Cl leaves with the other site's H", "bonds_to_form": ["Cl162–H159"], "bonds_to_break": ["Sn160–Cl162", "Ge12–H159"]}, "outcome": "One saddle was found on the path.", "values": [{"quantity": "barrier", "definition": "The energy of the saddle less that of the surface before the step.", "eV": {"r²SCAN+rVV10": 2.05, "HSE06-D3(BJ)": 2.03, "rev-vdW-DF2": 1.8, "RPBE": 1.99}, "agreement": "The slab's 3 methods with dispersion span 0.25 eV, or 12% of r²SCAN+rVV10's value.", "zero_point_term_to_add_eV": {"r²SCAN+rVV10": -0.05}}, {"quantity": "reverse barrier", "definition": "The energy of the saddle less that of the path's end.", "eV": {"r²SCAN+rVV10": 0.5, "HSE06-D3(BJ)": 0.52, "rev-vdW-DF2": 0.62, "RPBE": 0.52}, "agreement": "The slab's 3 methods with dispersion span 0.12 eV, or 24% of r²SCAN+rVV10's value.", "zero_point_term_to_add_eV": {"r²SCAN+rVV10": -0.03}}, {"quantity": "reaction energy", "definition": "The energy of the products apart less that of the surface before the step. It's negative where the step releases energy. The surface after was relaxed from this path's end, and may not be in its lowest form.", "eV": {"r²SCAN+rVV10": 1.91, "HSE06-D3(BJ)": 1.89, "rev-vdW-DF2": 1.52, "RPBE": 1.48}, "agreement": "The slab's 3 methods with dispersion agree on the sign, and span 0.39 eV, or 20% of r²SCAN+rVV10's value. RPBE, without dispersion, has the same sign as r²SCAN+rVV10.", "zero_point_term_to_add_eV": {"r²SCAN+rVV10": -0.06}}, {"quantity": "reaction energy to the lowest product found"}, {"quantity": "reaction energy before anything leaves", "definition": "The energy of the path's end less that of the surface before the step.", "eV": {"r²SCAN+rVV10": 1.55, "HSE06-D3(BJ)": 1.51, "rev-vdW-DF2": 1.18, "RPBE": 1.47}, "agreement": "The slab's 3 methods with dispersion agree on the sign, and span 0.37 eV, or 24% of r²SCAN+rVV10's value. RPBE, without dispersion, has the same sign as r²SCAN+rVV10.", "zero_point_term_to_add_eV": {"r²SCAN+rVV10": -0.02}}, {"quantity": "desorption energy of what leaves", "definition": "The energy of the products apart less that of the path's end. It includes the surface's relaxation afterwards, and no barrier to it was searched for.", "eV": {"r²SCAN+rVV10": 0.36, "HSE06-D3(BJ)": 0.38, "rev-vdW-DF2": 0.34, "RPBE": 0.01}, "agreement": "The slab's 3 methods with dispersion agree on the sign, and span 0.04 eV, or 11% of r²SCAN+rVV10's value.", "zero_point_term_to_add_eV": {"r²SCAN+rVV10": -0.04}}], "rate_constants": {"about": "log₁₀ of rates in s⁻¹ over one saddle at one site, by harmonic transition-state theory. Each takes its method's energies, and r²SCAN+rVV10's quantum vibrations of the atoms that the zero-point terms cover, with those under 50 cm⁻¹ raised to that. The spread is that of the methods with dispersion. It isn't the whole error, since tunnelling, other paths, anharmonic motion and the other atoms' entropy are left out. None is given where a barrier is too low for the theory, or from a molecule that the method binds by under 3kT. They haven't been checked against measurements, and aren't rates of growth or etching.", "tables": [{"of": "From the surface before the step over the saddle.", "rates": [{"celsius": 400, "log10_per_second": {"r²SCAN+rVV10": -0.9, "HSE06-D3(BJ)": -0.8, "rev-vdW-DF2": 0.9, "RPBE": -0.5}, "spread_in_decades": 1.8}, {"celsius": 600, "log10_per_second": {"r²SCAN+rVV10": 2.6, "HSE06-D3(BJ)": 2.7, "rev-vdW-DF2": 4.0, "RPBE": 2.9}, "spread_in_decades": 1.4}, {"celsius": 800, "log10_per_second": {"r²SCAN+rVV10": 4.8, "HSE06-D3(BJ)": 4.9, "rev-vdW-DF2": 6.0, "RPBE": 5.1}, "spread_in_decades": 1.2}, {"celsius": 1000, "log10_per_second": {"r²SCAN+rVV10": 6.3, "HSE06-D3(BJ)": 6.4, "rev-vdW-DF2": 7.3, "RPBE": 6.5}, "spread_in_decades": 1.0}]}, {"of": "Backwards from the path's end over the saddle. The molecule can desorb instead, so this doesn't rank gases by how readily they react.", "rates": [{"celsius": 400, "log10_per_second": {"r²SCAN+rVV10": 9.3, "HSE06-D3(BJ)": 9.2, "rev-vdW-DF2": 8.5, "RPBE": null}, "spread_in_decades": 0.8}, {"celsius": 600, "log10_per_second": {"r²SCAN+rVV10": 10.2, "HSE06-D3(BJ)": 10.1, "rev-vdW-DF2": 9.5, "RPBE": null}, "spread_in_decades": 0.7}, {"celsius": 800, "log10_per_second": {"r²SCAN+rVV10": 10.7, "HSE06-D3(BJ)": 10.6, "rev-vdW-DF2": 10.1, "RPBE": null}, "spread_in_decades": 0.6}, {"celsius": 1000, "log10_per_second": {"r²SCAN+rVV10": null, "HSE06-D3(BJ)": 11.0, "rev-vdW-DF2": null, "RPBE": null}}]}]}, "notes": ["Where two minima follow each other on the path, the saddle between them wasn't located. They can differ in conformation or in bonding.", "HSE06-D3(BJ)'s exact exchange is on VASP's coarser grid (PRECFOCK = Fast). "], "states": {"about": "All of these are r²SCAN+rVV10's, unless a key names another method. An atom's number is its place in the cell, and a bonded neighbour is any atom within about 1.3 times the sum of the covalent radii, which at a saddle can be a mere contact. Energies count from the surface before the step, with any arriving gas far away. An imaginary wavenumber is from DFT's curvature along a direction that the optimiser's model gave, so its size is roughly a lower limit. Stiff vibrations are the harmonic ones above 1300 cm⁻¹, of the atoms around the reacting bonds alone. An atom's moment is that within its Voronoi cell. A slab's gap and edges are those of the whole thin slab at its k-points, surface states and underside included, so they aren't the material's own. Those points omit Γ, so they can overstate even the slab's gap, and serve only to compare states. Where a molecule has no bound empty level, its LUMO is a state of its box. The dipole is the whole cell's, and is positive where its positive end is on top. Bader's charges are left out where their basins were doubtful, and on a slab with covalent bonds between like atoms, where their signs can mislead. Hirshfeld's are on another scale, and are usually several times smaller. ", "in_order": [{"state": "the surface before the step", "is": "a minimum", "energy_eV": 0.0, "lengths_Å": {"Cl162–H159": 3.84, "Sn160–Cl162": 2.33, "Ge12–H159": 1.54}, "stiff_vibrations_per_cm": [2079], "bonded_neighbours_Å": {"Ge12": "H159 1.54, Si28 2.39, Si24 2.39, Ge11 2.50", "H159": "Ge12 1.54", "Sn160": "Cl162 2.33, Cl163 2.35, Cl161 2.35, Ge11 2.61", "Cl162": "Sn160 2.33"}, "hirshfeld_charges_e": {"Ge12": 0.07, "H159": -0.05, "Sn160": 0.42, "Cl162": -0.19}, "gap_eV": {"r²SCAN+rVV10": 1.99, "HSE06-D3(BJ)": 2.42}, "band_edges_from_the_vacuum_eV": {"r²SCAN+rVV10": {"highest_filled": -5.85, "lowest_empty": -3.86}, "HSE06-D3(BJ)": {"highest_filled": -6.09, "lowest_empty": -3.67}}, "dipole_e_Å": -0.39}, {"state": "the path's start", "is": "a minimum", "energy_eV": 0.0, "lengths_Å": {"Cl162–H159": 3.74, "Sn160–Cl162": 2.34, "Ge12–H159": 1.53}}, {"state": "the saddle", "is": "a saddle", "energy_eV": 2.05, "lengths_Å": {"Cl162–H159": 1.31, "Sn160–Cl162": 3.73, "Ge12–H159": 2.45}, "angles_deg": {"Sn160–Cl162–H159": 76, "Ge12–H159–Cl162": 166}, "stiff_vibrations_per_cm": [2428], "bonded_neighbours_Å": {"Ge12": "Si24 2.39, Si28 2.39, Ge11 2.39", "H159": "Cl162 1.31", "Sn160": "Cl163 2.40, Cl161 2.41, Ge11 2.80", "Cl162": "H159 1.31"}, "hirshfeld_charges_e": {"Ge12": 0.01, "H159": 0.05, "Sn160": 0.33, "Cl162": -0.09}, "moments_muB": {"cell": 0.0, "Ge12": -0.41, "Sn160": 0.38, "Ge11": 0.22, "H159": -0.11}, "gap_eV": {"r²SCAN+rVV10": 0.64, "HSE06-D3(BJ)": 1.0}, "dipole_e_Å": -0.14}, {"state": "intermediate 1", "is": "a minimum", "energy_eV": 1.54, "lengths_Å": {"Cl162–H159": 1.3, "Sn160–Cl162": 4.08, "Ge12–H159": 3.08}, "other_bonds_since_the_reactants": "Ge12–Cl162 formed"}, {"state": "the path's end", "is": "a minimum", "energy_eV": 1.55, "lengths_Å": {"Cl162–H159": 1.29, "Sn160–Cl162": 4.72, "Ge12–H159": 3.03}, "stiff_vibrations_per_cm": [2745], "bonded_neighbours_Å": {"Ge12": "Si24 2.37, Si28 2.37, Ge11 2.48", "H159": "Cl162 1.29", "Sn160": "Cl161 2.46, Cl163 2.47, Ge11 2.78", "Cl162": "H159 1.29"}, "hirshfeld_charges_e": {"Ge12": 0.1, "H159": 0.11, "Sn160": 0.25, "Cl162": 0.04}, "gap_eV": {"r²SCAN+rVV10": 1.42, "HSE06-D3(BJ)": 1.83}, "dipole_e_Å": 0.02}, {"state": "the surface after the step", "is": "a minimum", "bonded_neighbours_Å": {"Ge12": "Si24 2.36, Si28 2.36, Ge11 2.47", "Sn160": "Cl163 2.46, Cl161 2.46, Ge11 2.79"}, "hirshfeld_charges_e": {"Ge12": 0.12, "Sn160": 0.27}, "gap_eV": {"r²SCAN+rVV10": 1.04, "HSE06-D3(BJ)": 1.45}, "band_edges_from_the_vacuum_eV": {"r²SCAN+rVV10": {"highest_filled": -5.52, "lowest_empty": -4.48}, "HSE06-D3(BJ)": {"highest_filled": -5.73, "lowest_empty": -4.28}}, "dipole_e_Å": -0.08}, {"state": "the leaving gas", "is": "a molecule of HCl", "lengths_Å": {"Cl162–H159": 1.28}, "stiff_vibrations_per_cm": [2971], "bonded_neighbours_Å": {"H159": "Cl162 1.28", "Cl162": "H159 1.28"}, "hirshfeld_charges_e": {"H159": 0.11, "Cl162": -0.11}, "homo_lumo_gap_eV": {"r²SCAN+rVV10": 7.79, "HSE06-D3(BJ)": 8.31}}]}, "structures": {"about": "Positions in Å of the reacting groups and the atoms that hold them, with the vacuum along +z. The slab is periodic in its plane, so two bonded atoms may be printed a cell apart. The minima and saddles are r²SCAN+rVV10's.", "the path's start": "Ge11 8.40 7.69 14.91; Ge12 10.90 7.69 15.01; Si24 11.43 5.73 13.75; Si28 11.44 9.65 13.75; H159 11.38 7.69 16.47; Sn160 7.27 7.75 17.27; Cl161 5.92 5.88 17.71; Cl162 8.72 7.93 19.09; Cl163 5.79 9.55 17.52", "the saddle": "Ge11 8.55 7.68 14.81; Ge12 10.93 7.68 14.97; Si24 11.45 5.70 13.75; Si28 11.44 9.68 13.75; H159 10.77 8.56 17.26; Sn160 7.24 7.67 17.28; Cl161 5.68 5.84 17.03; Cl162 10.46 9.21 18.35; Cl163 5.73 9.52 17.06", "the path's end": "Ge11 8.23 7.69 15.18; Ge12 10.65 7.69 14.66; Si24 11.48 5.67 13.73; Si28 11.45 9.68 13.65; H159 11.74 9.48 16.86; Sn160 7.18 7.69 17.76; Cl161 5.75 5.86 16.94; Cl162 11.83 8.23 17.15; Cl163 5.75 9.53 16.94"}, "notes_on_the_results": {"doubts": ["On this path the group's Sn atom doesn't bond to the site that has lost its H. So the path's reaction energy, and any reverse barrier, are those of a form that lies well above the lowest product.", "In at least one state a bare dimer is flat, with opposed spins, where the clean face's are buckled. ", "At the saddle none of the step's own bonds is clearly forming or breaking: each is either well beyond a bond's length or little changed by the unstable mode, in which Ge12 moves most. So it's either a very loose saddle or that of another motion on the way, such as a group's turning. Values that rest on it are this path's, and a better path may lie lower.", "The single point of the saddle, whose energy is the one used, lies 0.19 eV below the run that made its structure, so the two are probably in different electronic states."]}, "run_times": ["relaxations with the learned potential PET-MAD and D3(BJ) (163 atoms): 34 s on 8 vCPUs (AMD EPYC).", "search for the step's paths with the learned potential PET-MAD and D3(BJ) (163 atoms): 3,053 s on 16 vCPUs (AMD EPYC).", "r²SCAN+rVV10 relaxation in VASP, with the learned potential PET-MAD choosing the steps, 2 runs (161 to 163 atoms): 672 to 1,585 s each on 32 vCPUs (AMD EPYC, Intel Xeon).", "r²SCAN+rVV10 single point in VASP, after a rough start in RPBE, 9 runs (161 to 163 atoms): 360 to 5,106 s each on 32 vCPUs (AMD EPYC, Intel Xeon).", "r²SCAN+rVV10 search for saddles and their ends in VASP, with the learned potential PET-MAD choosing the steps, 2 runs (163 atoms): 69,747 to 86,952 s each on 32 vCPUs (Intel Xeon).", "r²SCAN+rVV10 relaxation of a molecule in VASP, with the learned potential PET-MAD choosing the steps (2 atoms): 53 s on 8 vCPUs (Intel Xeon).", "r²SCAN+rVV10 single point of a molecule in VASP, after a rough start in RPBE (2 atoms): 68 s on 8 vCPUs (Intel Xeon).", "rev-vdW-DF2 single point of a molecule in VASP, after a rough start in RPBE (2 atoms): 44 s on 8 vCPUs (AMD EPYC).", "RPBE single point of a molecule in VASP, after a rough start in RPBE (2 atoms): 18 s on 8 vCPUs (AMD EPYC).", "HSE06-D3(BJ) single point of a molecule in VASP, after a rough start in RPBE (2 atoms): 36 s on 8 vCPUs (AMD EPYC).", "rev-vdW-DF2 single point in VASP, after a rough start in RPBE, 4 runs (161 to 163 atoms): 472 to 792 s each on 16 vCPUs (AMD EPYC, Intel Xeon).", "RPBE single point in VASP, after a rough start in RPBE, 4 runs (161 to 163 atoms): 309 to 609 s each on 16 vCPUs (AMD EPYC, Intel Xeon).", "HSE06-D3(BJ) single point in VASP, after a rough start in RPBE, 5 runs (161 to 163 atoms): 1,327 to 9,545 s each on 32 vCPUs (AMD EPYC, Intel Xeon).", "rev-vdW-DF2 single point in VASP, after a rough start in RPBE (163 atoms): 658 s on 32 vCPUs (AMD EPYC).", "RPBE single point in VASP, after a rough start in RPBE (163 atoms): 386 s on 32 vCPUs (AMD EPYC).", "r²SCAN+rVV10 force constants by finite differences in VASP, 4 runs (161 to 163 atoms): 5,518 to 14,086 s each on 32 vCPUs (AMD EPYC).", "r²SCAN+rVV10 force constants by finite differences in VASP (2 atoms): 226 s on 8 vCPUs (Intel Xeon).", "search for the lowest product with the learned potential PET-MAD and D3(BJ) (163 atoms): 293 s on 16 vCPUs (Intel Xeon Platinum 8488C).", "r²SCAN+rVV10 relaxation in VASP, by a preconditioned L-BFGS, 2 runs (161 atoms): 1,121 to 2,168 s each on 32 vCPUs (AMD EPYC, Intel Xeon)."]}